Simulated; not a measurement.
{"formula": "HfCu2Zn", "space_group": "P6_3/mmc", "property": "relaxed structure and formation energy", "method": {"name": "r²SCAN", "program": "dft", "known_error": "On alloys and other crystals with few anions or none in our tests, it missed measured formation enthalpies by 0.05 eV per atom and volumes by 1.5% on average. Its competing phases and elements may have used any of our builds. Put on one zero, their energies agreed within 0.13 meV per atom in nine of ten, but about one magnetic run in fifty ended in another state."}, "notes": ["A learned potential took the relaxation's first steps, and DFT finished it. No distortion of lower symmetry was looked for, except any that an order of spins or orbitals brings, so the crystal may be unstable against one.", "The values with spin–orbit coupling rest on a further run, with no atom moved. All the others leave it out.", "The hull is built from a list of measured and predicted phases of these elements, in the same method. Most of those were relaxed by a learned potential and then loosely by DFT, which in a few left the potential's cell as it was.", "In our tests the cohesive energies of 22 transition metals missed by 0.4 eV per atom on average, and a compound carries its elements' errors in proportion.", "The states at the Fermi level are averaged over about 0.1 eV.", "The formation energy is relative to hcp Hf, fcc Cu and hcp Zn."], "values": {"formation_energy_eV_per_atom": -0.205, "energy_above_hull_meV_per_atom": 9, "cohesive_energy_eV_per_atom": 4.11, "band_gap_eV": 0.0, "states_at_fermi_level_per_eV_per_atom": 0.46, "unenhanced_sommerfeld_coefficient_mJ_per_K2_per_mol_of_atoms": 1.09, "density_g_per_cm3": 10.43, "volume_Å3_per_atom": 14.76, "magnetic_order": "none", "formation_energy_with_spin_orbit_eV_per_atom": -0.206, "band_gap_with_spin_orbit_eV": 0.0, "states_at_fermi_level_with_spin_orbit_per_eV_per_atom": 0.47, "dimensions_of_bonding": 3, "is_polar": false, "nearest_neighbours_Å": {"Cu–Zn": 2.5, "Hf–Cu": 2.66}, "neighbours": {"Hf": "8 Cu (2 at 2.66 and 6 at 2.72 Å) and 6 Zn at 3.11 Å", "Cu": "3 Zn at 2.50 Å, 4 Cu (1 at 2.55 and 3 at 2.77 Å) and 4 Hf (1 at 2.66 and 3 at 2.72 Å)", "Zn": "6 Cu at 2.50 Å and 6 Hf at 3.11 Å"}, "shortest_distances_of_other_pairs_Å": {"Zn–Zn": 3.93}, "lowest_mixture_of_other_formulas": [{"formula": "Hf2Cu7", "space_group": "C2/m", "share_of_atoms": 0.433, "formation_energy_eV_per_atom": -0.168, "structure_is_by_analogy": true}, {"formula": "HfCuZn", "space_group": "P-62m", "share_of_atoms": 0.288, "formation_energy_eV_per_atom": -0.256, "structure_is_from": "Alexandria"}, {"formula": "Hf6Cu7Zn16", "space_group": "Fm-3m", "share_of_atoms": 0.279, "formation_energy_eV_per_atom": -0.238, "structure_is_from": "the Materials Project"}], "energy_above_that_mixture_meV_per_atom": 8}, "structure": {"cell": {"a": 4.165, "c": 7.862}, "sites": [["Hf", "2c", "1/3", "2/3", 0.25], ["Cu", "4f", "1/3", "2/3", 0.5878], ["Zn", "2a", 0, 0, 0]], "relaxed_in": "r²SCAN", "before_relaxation": {"source": "a calculated one from the Open Quantum Materials Database", "space_group": "P6_3/mmc", "cell": {"a": 4.196, "c": 7.881}, "sites": [["Hf", "2c", "1/3", "2/3", 0.25], ["Cu", "4f", "1/3", "2/3", 0.5884], ["Zn", "2a", 0, 0, 0]]}}, "notes_on_the_results": {"notes": ["The crystal lies 9 meV per atom above another structure of this formula, one from the Materials Project in space group Fm-3m. That structure has a formation energy of −0.215 eV per atom and 14.3 Å³ per atom, and is listed with 4 atoms in its primitive cell. On its own mesh of k-points, that structure's gap is zero in r²SCAN.", "The relaxed crystal is itself among the listed phases, one from OQMD.", "No lower state came from starting with parallel or opposed spins."]}, "run_times": {"relaxation_and_ground_state": ["The learned potential PET-MAD, first guess at the structure, which DFT may not use (8 atoms): 11 s on 4 vCPUs (Intel Xeon).", "r²SCAN single point, 9 runs (8 atoms): from 12 s to 32 s (both of those: 405 k-points, spin-polarised, light settings) on 4 vCPUs (Intel Xeon), summing to 3.1 min.", "r²SCAN single point, 3 runs (16 atoms, spin-polarised, light settings): from 12 s (243 k-points) to 19 s (250 k-points) on 16 vCPUs (AMD EPYC), summing to 48 s.", "r²SCAN relaxation (8 atoms, 405 k-points, 5 steps): 18 s on 4 vCPUs (Intel Xeon).", "r²SCAN single point with band energies (8 atoms, 500 k-points, bands at 168 k-points): 19 s on 4 vCPUs (Intel Xeon).", "r²SCAN single point with density of states (8 atoms, 196 k-points, 1,568-point k-mesh for the density of states): 27 s on 4 vCPUs (Intel Xeon).", "r²SCAN+SOC single point with density of states (8 atoms, 196 k-points, 1,568-point k-mesh for the density of states): 18 s on 16 vCPUs (AMD EPYC).", "Together these used 35 vCPU-minutes."]}}